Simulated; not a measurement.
{"formula": "Cs2Pu2HfSe6", "space_group": "C2/m", "property": "magnetic ground state among collinear orders", "method": {"name": "r²SCAN+rVV10", "program": "dft", "known_error": "On compounds of Ce, Yb and the actinides in our tests, it told rightly whether a magnet has a net moment or is an antiferromagnet in 29 of 41, and gave moments to 30 of 43 that have no magnetic order."}, "notes": ["The moments are spins alone, and a site's is that within a sphere whose radius is about 0.4 of its atom's shortest bond.", "A label such as Se1 counts that element's sites, in the structure's order.", "The values with spin–orbit coupling rest on a further run, with no atom moved and the spins started along c. All the others leave it out. A small change in an actinide's spin doesn't show that the coupling matters little.", "A partly filled 5f shell has several states in r²SCAN, and a calculation can end in one that is up to 0.1 eV per atom above the lowest, with another gap and another ranking of the magnetic orders.", "The moments on plutonium are the spins alone, without the orbital moment, which opposes the spin and is usually as large or larger. The real moments on plutonium, and their order, may be quite different, or they may vanish. With five 5f electrons plutonium's real moment is about 1 μB at most, and with six it is zero, so a larger spin here doesn't mean a larger real moment.", "r²SCAN puts the filled 5f levels of plutonium too high and the empty ones too low, so the real gap may be much wider than r²SCAN's."], "caution": "Some of these results are doubtful; see the notes after them.", "values": {"magnetic_order": "ferromagnetic", "kind_of_order_is_decided_in_this_method": false, "net_moment_μB_per_formula_unit": 10.0, "magnetisation_T": 0.31, "site_moments_μB": {"Pu": 4.81, "Se1": -0.05, "Se2": -0.05}, "with_spin_orbit": {"sizes_of_spin_moments_μB": {"Pu": 4.64}, "net_spin_moment_μB_per_formula_unit": 9.72}, "without_it_on_the_same_k_points": {"sizes_of_spin_moments_μB": {"Pu": 4.81}, "net_spin_moment_μB_per_formula_unit": 10.0}, "list_of_orders": [{"order": "spins opposed in none of the Pu–Pu pairs at 4.11 Å, none at 4.15 Å and all at 8.74 Å", "energy_meV_per_magnetic_atom": 0.0}, {"order": "parallel spins", "energy_meV_per_magnetic_atom": 0}, {"order": "spins opposed in none of the Pu–Pu pairs at 4.11 Å, half at 4.15 Å and none at 8.74 Å", "energy_meV_per_magnetic_atom": 0.8}, {"order": "spins opposed in none of the Pu–Pu pairs at 4.11 Å, half at 4.15 Å and half at 8.74 Å", "energy_meV_per_magnetic_atom": 2.6}, {"order": "spins opposed in all of the Pu–Pu pairs at 4.11 Å, none at 4.15 Å and all at 8.74 Å", "energy_meV_per_magnetic_atom": 5.8}]}, "structure": {"cell": {"a": 7.23, "b": 12.313, "c": 8.783, "beta": 106.5}, "sites": [["Cs", "4g", 0, 0.172, 0], ["Pu", "4h", 0, 0.333, 0.5], ["Hf", "2c", 0, 0, 0.5], ["Se", "4i", 0.2458, 0, 0.3189], ["Se", "8j", 0.2198, 0.1544, 0.6832]], "relaxed_in": "r²SCAN+rVV10", "starting_structure": "a calculated one from the Alexandria database"}, "ground_state": {"method": "r²SCAN+rVV10", "program": "dft", "energy_above_hull_meV_per_atom": 10}, "notes_on_the_results": {"notes": ["By their coarse meshes of k-points, the list's energies can be several meV off.", "The magnetic order is undecided, since the lowest states are too close to rank with confidence. One of them has opposed spins and no net moment, and the values are for another.", "No state is clearly lower than this one, of those found from 11 collinear starts. The list's distances and energies, per Pu, are from rougher runs with fewer k-points, on the structure relaxed from parallel spins. With the two compared states relaxed and with the full k-points, the best other state (spins opposed in none of the pairs at 4.11 Å, half at 4.15 Å and none at 8.74 Å) lies 0.4 meV per Pu lower. That is so slight that parallel spins are shown by convention. The gap depends on the order: in r²SCAN+rVV10 and on the same k-points, another state, with opposed spins and no net moment, has a gap that is 0.33 eV wider. The list leaves out further states, from +3.3 up."]}}